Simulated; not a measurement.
{"formula": "Ti4AuGaN2", "space_group": "P-6m2", "property": "relaxed structure and formation energy", "method": {"name": "r²SCAN", "program": "dft", "known_error": "On compounds other than oxides and halides in our tests, it missed measured formation enthalpies by 0.06 eV per atom and volumes by 1.6% on average. Its competing phases and elements may have used any of our builds. Put on one zero, their energies agreed within 0.13 meV per atom in nine of ten, but about one magnetic run in fifty ended in another state."}, "notes": ["A learned potential took the relaxation's first steps, and DFT finished it. No distortion of lower symmetry was looked for, except any that an order of spins or orbitals brings, so the crystal may be unstable against one.", "The values with spin–orbit coupling rest on a further run, with no atom moved. All the others leave it out.", "The hull is built from a list of measured and predicted phases of these elements, in the same method. Most of those were relaxed by a learned potential and then loosely by DFT, which in a few left the potential's cell as it was.", "In our tests the cohesive energies of 22 transition metals missed by 0.4 eV per atom on average, and a compound carries its elements' errors in proportion.", "The states at the Fermi level are averaged over about 0.1 eV.", "A label such as Ti1 counts that element's sites, in the structure's order.", "Our list of phases has no other structure of this formula, so none was compared."], "structure": {"cell": {"a": 3.011, "c": 13.362}, "sites": [["Ti", "2g", 0, 0, 0.3388], ["Ti", "2h", "1/3", "2/3", 0.1683], ["Au", "1a", 0, 0, 0], ["Ga", "1d", "1/3", "2/3", 0.5], ["N", "2i", "2/3", "1/3", 0.2527]], "relaxed_in": "r²SCAN", "before_relaxation": {"source": "a calculated one from the Open Quantum Materials Database", "space_group": "P-6m2", "cell": {"a": 3.017, "c": 13.437}, "sites": [["Ti", "2g", 0, 0, 0.3393], ["Ti", "2h", "1/3", "2/3", 0.1688], ["Au", "1a", 0, 0, 0], ["Ga", "1d", "1/3", "2/3", 0.5], ["N", "2i", "2/3", "1/3", 0.2534]]}}, "values": {"formation_energy_eV_per_atom": -1.275, "energy_above_hull_meV_per_atom": 18, "cohesive_energy_eV_per_atom": 5.6, "band_gap_eV": 0.0, "states_at_fermi_level_per_eV_per_atom": 0.52, "unenhanced_sommerfeld_coefficient_mJ_per_K2_per_mol_of_atoms": 1.23, "density_g_per_cm3": 7.69, "volume_Å3_per_atom": 13.12, "magnetic_order": "none", "formation_energy_with_spin_orbit_eV_per_atom": -1.283, "band_gap_with_spin_orbit_eV": 0.0, "states_at_fermi_level_with_spin_orbit_per_eV_per_atom": 0.52, "dimensions_of_bonding": 3, "is_polar": false, "nearest_neighbours_Å": {"Ti–N": 2.07, "Ti–Ga": 2.77, "Ti–Au": 2.84}, "neighbours": {"Ti1": "3 N at 2.08 Å, 3 Ga at 2.77 Å and 9 Ti (3 at 2.87 and 6 at 3.01 Å)", "Ti2": "3 N at 2.07 Å, 3 Au at 2.84 Å and 9 Ti (3 at 2.87 and 6 at 3.01 Å)", "Au": "6 Ti at 2.84 Å and 6 Au at 3.01 Å [anticuboctahedron]", "Ga": "6 Ti at 2.77 Å and 6 Ga at 3.01 Å [anticuboctahedron]", "N": "6 Ti (3 at 2.07 and 3 at 2.08 Å) [NTi₆ octahedron, angles 87 to 93°]"}, "lowest_mixture_of_other_formulas": [{"formula": "Ti2AuN", "space_group": "Cmcm", "share_of_atoms": 0.5, "formation_energy_eV_per_atom": -1.259, "structure_is_from": "Alexandria"}, {"formula": "Ti2GaN", "space_group": "P6_3/mmc", "share_of_atoms": 0.5, "formation_energy_eV_per_atom": -1.325, "structure_is_from": "the Materials Project"}], "energy_above_that_mixture_meV_per_atom": 18}, "notes_on_the_results": {"notes": ["Through its 3 N, each Ti shares edges with 3 Ti, and corners with 9 Ti (Ti–N–Ti 92 to 179°). That count leaves out Au and Ga.", "The formation energy is relative to ω-Ti (lower in r²SCAN than its usual form), fcc Au, α-Ga and N₂ molecules.", "No lower state came from starting with parallel spins."]}, "run_times": {"relaxation_and_ground_state": ["The learned potential PET-MAD, first guess at the structure, which DFT may not use (8 atoms): 11 s on 4 vCPUs (AMD EPYC).", "r²SCAN single point, 5 runs (8 atoms): from 8 s (432 k-points, light settings) to 24 s (1,024 k-points) on 4 vCPUs (AMD EPYC), summing to 70 s.", "r²SCAN relaxation (8 atoms, 432 k-points, 4 steps): 15 s on 4 vCPUs (AMD EPYC).", "r²SCAN relaxation (8 atoms, 1,024 k-points, 5 steps): 12 s on 16 vCPUs (AMD EPYC).", "r²SCAN single point with band energies (8 atoms, 507 k-points, bands at 174 k-points): 22 s on 4 vCPUs (AMD EPYC).", "r²SCAN single point with density of states (8 atoms, 300 k-points, 2,400-point k-mesh for the density of states): 20 s on 4 vCPUs (AMD EPYC).", "r²SCAN+SOC single point with density of states (8 atoms, 300 k-points, 2,400-point k-mesh for the density of states): 17 s on 16 vCPUs (AMD EPYC).", "Together these used 17 vCPU-minutes."]}}